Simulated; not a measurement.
{"formula": "Sr3Ni4Cu4", "space_group": "I-43m", "property": "plasma frequency and Fermi velocity", "method": {"name": "r²SCAN", "program": "The DFT code and BoltzTraP2 26.3.1", "known_error": "In our tests on 28 metals, its plasma frequencies missed the measured ones by 13% in the median and were mostly too high, most of all in the magnets Fe and FeSn, at 1.7 and 2.6 times the measured."}, "notes": ["BoltzTraP2 interpolated the bands from 680 irreducible k-points. The sums over the Fermi surface are at 300 K, without spin–orbit coupling. The plasma frequency is Drude's, unscreened. All electrons are taken to have one mean free path λ, which isn't calculated. Correlations that make electrons heavier are left out."], "caution": "Some of these results are doubtful; see the notes after them.", "values": {"plasma_frequency_eV": 0.82, "rms_fermi_velocity_1e5_m_per_s": 1.83, "resistivity_times_mean_free_path_1e-16_ohm_m2": 146}, "structure": {"cell": {"a": 7.387}, "sites": [["Sr", "6b", 0, 0.5, 0.5], ["Ni", "8c", 0.1156, 0.1156, 0.1156], ["Cu", "8c", 0.3022, 0.3022, 0.3022]], "relaxed_in": "r²SCAN", "starting_structure": "a calculated one from the Alexandria database"}, "ground_state": {"method": "r²SCAN", "program": "dft", "energy_above_hull_meV_per_atom": 46, "magnetic_order": "none"}, "notes_on_the_results": {"notes": ["On their own k-mesh, these sums have 0.14 states per eV and atom at the Fermi level.", "In this method it has few carriers, whose number rests on a slight overlap of the bands, so these figures are only rough.", "The remaining notes are on the crystal's structure and ground state.", "The ground state's bands, in r²SCAN, touch or overlap only slightly, and that functional can close a real gap."]}, "run_times": {"this_property": ["r²SCAN single point with band energies, 2 runs (11 atoms, 6×6×6 k-mesh): 18 s (bands at 29 k-points) and 24 s (bands at 56 k-points) on 4 vCPUs (AMD EPYC).", "r²SCAN single point with band energies, 7 runs (11 atoms, 6×6×6 k-mesh): from 21 s (bands at 120 k-points) to 48 s (bands at 680 k-points) on 16 vCPUs (AMD EPYC), summing to 4.1 min.", "BoltzTraP2, band interpolation and Boltzmann transport, 5 runs (11 atoms, 7 bands): from 4 s (120 irreducible k-points) to 11 s (680 irreducible k-points) on 4 vCPUs, summing to 30 s.", "Together these used 70 vCPU-minutes."]}}